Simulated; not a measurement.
{"formula": "Sr4LaCo5O15", "space_group": "C2", "property": "altermagnetism and spin splitting", "method": {"name": "r²SCAN+U (U = 2.3 eV on Co)", "program": "dft", "known_error": "Its classing of a given order agreed with a second analysis for all 137 antiferromagnets in our tests, so it is as sure as the calculated order and structure."}, "notes": ["These values belong to the calculated collinear order, which may well not be the real one, and another order would have others.", "The remaining notes are on the crystal's structure and ground state.", "r²SCAN+U can choose the wrong magnetic order, or give one to a crystal that really has none.", "With a U, an order of the d orbitals can distort a crystal far more than it really does."], "caution": "The crystal's structure or ground state is in some doubt; see the notes after the results.", "values": {"is_altermagnet": false, "largest_spin_moment_within_a_sphere_μB": 2.59}, "structure": {"cell": {"a": 16.251, "b": 5.473, "c": 6.669, "beta": 105.31}, "sites": [["Sr", "4c", 0.0981, 0, 0.4041], ["Sr", "4c", 0.1987, 0.4994, 0.8022], ["La", "2a", 0, 0.4963, 0], ["Co", "2b", 0, 0.5002, 0.5], ["Co", "4c", 0.1009, 0.9986, 0.9015], ["Co", "4c", 0.2006, 0.4981, 0.3028], ["O", "2a", 0, 0.9883, 0], ["O", "4c", 0.0473, 0.2517, 0.7087], ["O", "4c", 0.0488, 0.7419, 0.7133], ["O", "4c", 0.0941, 0.502, 0.4126], ["O", "4c", 0.142, 0.2516, 0.1037], ["O", "4c", 0.1484, 0.7347, 0.1155], ["O", "4c", 0.1977, 0.9955, 0.8178], ["O", "4c", 0.248, 0.2733, 0.4957]], "relaxed_in": "r²SCAN+U (U = 2.3 eV on Co)", "starting_structure": "a calculated one from the Materials Project"}, "ground_state": {"method": "r²SCAN+U", "program": "dft", "energy_above_hull_meV_per_atom": 46, "magnetic_order": "antiferromagnetic", "kind_of_order_is_decided_in_this_method": false}, "notes_on_the_results": {"notes": ["In the calculated order, spins are opposed in all of the Co2–Co3 pairs at 3.82 Å and in none of the Co1–Co3 pairs at 3.82 Å. An element's sites are numbered as they come in the structure. The real crystal's pattern can be another.", "It isn't an altermagnet, since a translation takes one spin's atoms to the other's, which makes the two spins' bands the same at every k-point. None of the orders that were searched is one.", "The remaining notes are on the crystal's structure and ground state.", "The crystal's relaxation began in space group C2/m with 25 atoms in the primitive cell, and didn't keep that symmetry.", "The magnetic order is undecided, since the lowest states are too close to rank with confidence.", "The crystal comes out as a metal with its U, which suits insulators: a U favours moments, and an order of charges or orbitals that would open a gap can be missed."]}}